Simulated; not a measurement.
{"formula": "SrSn3S4", "space_group": "Pm", "property": "point defect", "of": {"defect": "interstitial H"}, "method": {"name": "r²SCAN+rVV10 supercell at one k-point, searched from several starting structures in PBEsol, corrected for its size, and set against HSE06's band edges", "program": "VASP 6.6.1, with our DFT code for the band edges and the permittivity, and pydefect 0.10.1 for the correction", "known_error": "Hydrogen's levels were 0.07 eV from measured ones on average in eight semiconductors; formation energies were 0.5 eV off for Schottky and Frenkel pairs, nearly all in halides, and a like calculation of neutral oxygen vacancies was 0.8 eV off."}, "notes": ["Charges from +1 to −1 were calculated, in a supercell of 48 atoms whose images lie 9.6 Å apart. There, at one mean-value k-point, away from Γ, VASP relaxed twelve defect structures with PBEsol, and then, with r²SCAN+rVV10, the best at each charge that the defect held. A relaxation stops, often at its first step in the second functional, once it is predicted to gain under 4 meV more in the first or 8 meV in the second, and that gain is counted. One that runs out of steps may have up to 50 meV left. The size correction (after Kumagai and Oba) uses a static permittivity of 20 to 37 by axis.", "H₂ is taken as no richer than at 1000 K and 1 bar, and all else is at 0 K. Steam and hydrogen's other gaseous compounds are counted only as solids at 0 K, so in a crystal that hydrogen reduces easily the true formation energy is higher.", "Only its likeliest places were calculated, so a lower one may have been missed. Only the nearest neighbours are listed, so longer bonds may be left out."], "caution": "The crystal's structure or ground state is in some doubt; see the notes after the results.", "structure": {"cell": {"a": 4.332, "b": 4.044, "c": 11.374, "beta": 92.04}, "sites": [["Sr", "1a", 0, 0, 0], ["Sn", "1a", 0.2075, 0, 0.5103], ["Sn", "1b", 0.5227, 0.5, 0.7302], ["Sn", "1b", 0.7185, 0.5, 0.2417], ["S", "1a", 0.3308, 0, 0.2518], ["S", "1a", 0.9171, 0, 0.7372], ["S", "1b", 0.4901, 0.5, 0.956], ["S", "1b", 0.8238, 0.5, 0.4628]], "relaxed_in": "r²SCAN+rVV10", "starting_structure": "a calculated one from the Open Quantum Materials Database"}, "values": {"host_band_gap_eV": 1.08, "stable_charges": [1, -1], "transition_levels": [{"charges": "+1/-1", "above_valence_band_eV": 0.53, "below_conduction_band_eV": 0.55}], "formation_energy_with_fermi_level_at_valence_band_top_eV": {"+1": 1.21, "-1": 2.27}, "formation_energy_with_fermi_level_in_mid_gap_eV": 1.73, "growth_for_these_energies": {"favours_the_defect": "most", "chemical_potentials_from_elements_at_0_K_eV": {"H": -0.71}, "in_equilibrium_with": ["H₂ gas at 1000 K and 1 bar"]}}, "ground_state": {"method": "r²SCAN+rVV10", "program": "our DFT code", "energy_above_hull_meV_per_atom": 32, "magnetic_order": "none"}, "notes_on_the_results": {"notes": ["Aligned by the mean electrostatic potential, HSE06's valence-band top lies 0.14 eV below r²SCAN+rVV10's, and its conduction-band bottom 0.07 eV above r²SCAN+rVV10's, whose gap is 0.87 eV with the supercell's settings. These values leave out spin–orbit coupling, which narrows the ground state's gap by 0.05 eV. Unless it is said below, a deep level stays put while those edges move, so its depth changes by that edge's shift.", "The level (+1/−1) takes more than one electron at once (negative U), and there the charge 0 lies 0.52 eV higher by a hydrogen-like estimate.", "At a charge of +1, it has 1 S at 1.36 Å, and one Sn atom has moved 0.8 Å away from it. At a charge of −1, it has 2 Sn at 1.94 to 2.53 Å and 2 Sr at 2.54 Å.", "The remaining notes are on the crystal's structure and ground state.", "At its size, the gap in r²SCAN+rVV10 is typically 20 to 40% too narrow, by our tests, and can be under half the real one."]}, "run_times": {"this_property": ["Our DFT code, r²SCAN single point (8 atoms, 50 k-points): 10 s on 4 vCPUs (Intel Xeon Platinum 8259CL).", "Our DFT code, r²SCAN single point (8 atoms, 196 k-points): 3 s on one H100 GPU.", "Our DFT code, r²SCAN single point with band energies, 4 runs (8 atoms, 50 k-points): from 8 s (bands at 19 k-points) to 20 s (bands at 27 k-points) on 4 vCPUs, summing to 49 s.", "Our DFT code, r²SCAN single point with band energies (8 atoms, 50 k-points, bands at 41 k-points): 3 s on one H100 GPU.", "Our DFT code, HSE06 single point with band energies (8 atoms, 105 k-points, bands at 7 k-points): 3.3 min on 16 vCPUs (AMD EPYC).", "Our DFT code, r²SCAN single point with band energies (8 atoms, 96 k-points, bands at 4 k-points): 11 s on 4 vCPUs (AMD EPYC).", "Our DFT code, r²SCAN DFPT Γ-point phonons, permittivity and Born charges with their ground state (8 atoms, 120 k-points, 360-point k-mesh for the density and further k-points of its own for the field's response): 2.1 min on 16 vCPUs (AMD EPYC).", "pydefect, finite-size charge corrections, 12 runs: 2 to 3 s each on 4 vCPUs (AMD EPYC), summing to 26 s.", "Its runs, timed or not, include those on the perfect crystal, and any on an element, but not those behind its hull of competing phases."]}}